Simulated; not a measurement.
{"material": "amorphous Sn₀.₆Hf₀.₄O₂ on Si", "family": "amorphous insulators on silicon, germanium and other cubic channels", "design": {"channel": "Si", "host": "Sn", "guest": "Hf", "share": 0.4, "nitrogen": 0}, "what": "one cell of amorphous Sn₀.₆Hf₀.₄O₂", "formula": "Hf14Sn21O70", "method": "Quenched from the melt with the learned potential PET-MAD, which also gave the vibrations, and relaxed with its cell in r²SCAN (our DFT code). The gap with vibrations is from one snapshot, so its difference from the gap at rest is noisy. A gap is at Γ. It passes over one filled level for every 20 anions, and up to as many empty ones that are spread over fewer than ten atoms. The optical permittivity is from r²SCAN in VASP.", "check_against_measurements": {"summary": "This method failed its check, against internal photoemission from one group on 12 channels and photoemission from seven groups on silicon. Between channels, a change in the insulator's conduction edge over the channel's valence edge was 0.68 eV off (root mean square), where 0.5 was allowed and predicting no change gives 0.70. A change of insulator was 0.69 eV off for electrons, against 0.64, and 0.87 for holes, against 0.92. Without silica, both were about twice as far off as predicting no change. Against internal photoemission, the conduction edges of insulators other than silica lay 0.5 eV too low on silicon, on average, and 0.5 eV too high on germanium. Barriers for holes were 0.7 eV too high on average, and Al₂O₃'s and HfO₂'s on silicon 0.9 to 2.3 eV too high. Nine of the alloy channels weren't compared, SiGe among them. The channel's gap, which the barrier for electrons subtracts, is unchecked, as are the density, the permittivity and the bonds.", "properties": {}}, "caveats": ["By our own rule, a cell is partly crystallised if its cations' strongest Bragg peak is over half a perfect crystal's. Glassy ones have 0.15 to 0.4 of it, and some lie between.", "The hybrid's gaps of these glasses can miss those of real films by about 2 eV either way. Silica's is 9.9 eV against a measured 8.9 (Afanas'ev and Stesmans, 2000)."], "quench_ps": 13.8, "partly_crystallised": false, "density_g_cm3": 7.045, "optical_permittivity_zz": 3.895, "gap_ev": {"r2scan": 2.403, "hse06": 3.454, "dielectric_dependent_pbe0": 4.261, "dielectric_dependent_pbe0_with_vibrations": 4.108}, "cations": {"Hf": {"anions_around": 6.571, "median_bond_angstrom": 2.12}, "Sn": {"anions_around": 5.571, "median_bond_angstrom": 2.042}}, "largest_force_left_ev_angstrom": 0.114, "structure_from_learned_potential": {"lattice_angstrom": [[11.372, 0.0, 0.0], [0.0, 11.372, 0.0], [0.0, 0.0, 11.372]], "sites_fractional": [["O", 0.4233, 0.6644, 0.1614], ["O", 0.0938, 0.5882, 0.8386], ["O", 0.5265, 0.2286, 0.6585], ["O", 0.8063, 0.6771, 0.4555], ["O", 0.8415, 0.9362, 0.3594], ["O", 0.2639, 0.6498, 0.6519], ["O", 0.864, 0.092, 0.1255], ["Sn", 0.3241, 0.7699, 0.06], ["Sn", 0.5963, 0.7192, 0.155], ["O", 0.189, 0.7494, 0.1778], ["Sn", 0.6229, 0.703, 0.5002], ["O", 0.6963, 0.8546, 0.5591], ["O", 0.1643, 0.349, 0.9559], ["Sn", 0.8662, 0.5717, 0.5788], ["Sn", 0.1504, 0.5187, 0.654], ["O", 0.4241, 0.1578, 0.1489], ["Hf", 0.9518, 0.6933, 0.8641], ["O", 0.2809, 0.3539, 0.2223], ["O", 0.42, 0.0112, 0.6615], ["O", 0.0174, 0.222, 0.5219], ["Hf", 0.9183, 0.2896, 0.6568], ["Hf", 0.4562, 0.1176, 0.5316], ["Sn", 0.3876, 0.4885, 0.166], ["O", 0.0702, 0.0256, 0.3884], ["O", 0.8179, 0.6896, 0.726], ["O", 0.2472, 0.8977, 0.973], ["Sn", 0.0445, 0.6282, 0.1743], ["O", 0.2181, 0.5357, 0.0957], ["O", 0.8518, 0.86, 0.8749], ["O", 0.2536, 0.9781, 0.2113], ["Hf", 0.7664, 0.0385, 0.4985], ["O", 0.0026, 0.2676, 0.2534], ["O", 0.7737, 0.3388, 0.1031], ["O", 0.1805, 0.4447, 0.4968], ["Sn", 0.6662, 0.1948, 0.7628], ["O", 0.1964, 0.8103, 0.4589], ["Hf", 0.7397, 0.8601, 0.7259], ["O", 0.2577, 0.2031, 0.6379], ["O", 0.1934, 0.0933, 0.8747], ["Hf", 0.6955, 0.5341, 0.7795], ["O", 0.1376, 0.9835, 0.6465], ["O", 0.6036, 0.202, 0.9478], ["O", 0.0063, 0.7519, 0.3044], ["Sn", 0.8078, 0.5058, 0.0835], ["Sn", 0.048, 0.3596, 0.4033], ["Hf", 0.874, 0.914, 0.0482], ["Hf", 0.3405, 0.3867, 0.4227], ["O", 0.0675, 0.3785, 0.7145], ["O", 0.8394, 0.4485, 0.7125], ["O", 0.6334, 0.7392, 0.327], ["Sn", 0.3173, 0.0019, 0.7947], ["O", 0.4361, 0.4973, 0.3293], ["Sn", 0.7672, 0.19, 0.019], ["Sn", 0.4208, 0.7046, 0.7393], ["O", 0.0034, 0.0036, 0.9531], ["O", 0.6001, 0.0536, 0.4716], ["O", 0.7735, 0.188, 0.6205], ["O", 0.8636, 0.6077, 0.2153], ["O", 0.5035, 0.8395, 0.0563], ["O", 0.3101, 0.0508, 0.4356], ["O", 0.1984, 0.2455, 0.3903], ["O", 0.3666, 0.2564, 0.8367], ["Sn", 0.2316, 0.5145, 0.9223], ["Hf", 0.8291, 0.7684, 0.3088], ["O", 0.9763, 0.7435, 0.0324], ["O", 0.8053, 0.5795, 0.92], ["O", 0.6782, 0.5639, 0.5985], ["O", 0.4729, 0.7298, 0.5744], ["O", 0.0214, 0.9543, 0.1745], ["O", 0.7555, 0.8098, 0.1432], ["Hf", 0.1825, 0.2598, 0.7912], ["Sn", 0.1639, 0.798, 0.6263], ["O", 0.2997, 0.8348, 0.7503], ["O", 0.5785, 0.8, 0.8141], ["O", 0.0488, 0.8168, 0.7639], ["O", 0.82, 0.2104, 0.8528], ["O", 0.5105, 0.5563, 0.7753], ["O", 0.7156, 0.0037, 0.0092], ["Sn", 0.3055, 0.1483, 0.2746], ["O", 0.992, 0.4856, 0.0673], ["O", 0.3399, 0.6604, 0.9162], ["Sn", 0.1516, 0.0201, 0.055], ["O", 0.865, 0.9736, 0.6587], ["Sn", 0.1617, 0.1133, 0.5184], ["O", 0.4267, 0.2375, 0.3939], ["O", 0.0855, 0.4816, 0.2764], ["O", 0.6377, 0.5611, 0.1029], ["O", 0.1743, 0.1773, 0.126], ["O", 0.9169, 0.4182, 0.5059], ["Sn", 0.9406, 0.0962, 0.2847], ["Hf", 0.9988, 0.9946, 0.7736], ["Sn", 0.1392, 0.8746, 0.3085], ["Hf", 0.4396, 0.2282, 0.9955], ["O", 0.8232, 0.1595, 0.3912], ["Hf", 0.1188, 0.3567, 0.1359], ["O", 0.0302, 0.6373, 0.6009], ["O", 0.2778, 0.4426, 0.7664], ["O", 0.6532, 0.0153, 0.7778], ["O", 0.024, 0.1688, 0.746], ["O", 0.4186, 0.4252, 0.5699], ["Hf", 0.453, 0.3824, 0.7289], ["O", 0.4182, 0.407, 0.0156], ["Sn", 0.5746, 0.9443, 0.927], ["O", 0.628, 0.3732, 0.7939], ["O", 0.4332, 0.043, 0.9225]]}, "structure_after_r2scan": {"lattice_angstrom": [[11.182, 0.056, 0.081], [0.056, 11.199, -0.344], [0.081, -0.344, 11.515]], "sites_fractional": [["O", 0.415, 0.6643, 0.1621], ["O", 0.0925, 0.5841, 0.8323], ["O", 0.5351, 0.2148, 0.7026], ["O", 0.8094, 0.6875, 0.456], ["O", 0.835, 0.9461, 0.3716], ["O", 0.264, 0.6504, 0.6608], ["O", 0.8282, 0.0974, 0.1657], ["Sn", 0.315, 0.7687, 0.0605], ["Sn", 0.5847, 0.7352, 0.1639], ["O", 0.1891, 0.7493, 0.1848], ["Sn", 0.6222, 0.7072, 0.5028], ["O", 0.6878, 0.8608, 0.5751], ["O", 0.1556, 0.3515, 0.9402], ["Sn", 0.869, 0.5719, 0.5666], ["Sn", 0.1535, 0.5156, 0.6484], ["O", 0.4489, 0.1328, 0.1434], ["Hf", 0.9517, 0.6949, 0.8674], ["O", 0.3249, 0.3559, 0.1344], ["O", 0.4353, 0.0087, 0.6346], ["O", 0.0707, 0.2357, 0.4993], ["Hf", 0.9186, 0.2827, 0.6055], ["Hf", 0.4674, 0.1518, 0.5458], ["Sn", 0.4484, 0.4873, 0.1325], ["O", 0.0692, 0.0174, 0.3924], ["O", 0.8183, 0.6856, 0.7288], ["O", 0.219, 0.8818, 0.9808], ["Sn", 0.0416, 0.624, 0.1638], ["O", 0.1937, 0.5465, 0.0768], ["O", 0.8342, 0.8535, 0.8949], ["O", 0.246, 0.9848, 0.2174], ["Hf", 0.7677, 0.0321, 0.5273], ["O", 0.0231, 0.2528, 0.2482], ["O", 0.7212, 0.3525, 0.1324], ["O", 0.2116, 0.4554, 0.4877], ["Sn", 0.6799, 0.1962, 0.801], ["O", 0.2043, 0.8142, 0.4637], ["Hf", 0.7356, 0.8599, 0.7433], ["O", 0.2627, 0.1791, 0.6431], ["O", 0.169, 0.0821, 0.8424], ["Hf", 0.6996, 0.5328, 0.7692], ["O", 0.1165, 0.9739, 0.6351], ["O", 0.5699, 0.2085, 0.9652], ["O", 0.0037, 0.7491, 0.3052], ["Sn", 0.7979, 0.4967, 0.0775], ["Sn", 0.0843, 0.3665, 0.3862], ["Hf", 0.8586, 0.9241, 0.0597], ["Hf", 0.3794, 0.3907, 0.4187], ["O", 0.0621, 0.376, 0.69], ["O", 0.8356, 0.4391, 0.6824], ["O", 0.6276, 0.7429, 0.3325], ["Sn", 0.3278, 0.0352, 0.7656], ["O", 0.466, 0.4807, 0.3034], ["Sn", 0.7207, 0.1887, 0.0624], ["Sn", 0.4193, 0.7132, 0.7416], ["O", 0.9906, 0.0135, 0.9666], ["O", 0.612, 0.0768, 0.482], ["O", 0.773, 0.1865, 0.6501], ["O", 0.8544, 0.6097, 0.2068], ["O", 0.4883, 0.8474, 0.0673], ["O", 0.3235, 0.0639, 0.4355], ["O", 0.2463, 0.2838, 0.3343], ["O", 0.3483, 0.2343, 0.8358], ["Sn", 0.2393, 0.5156, 0.9129], ["Hf", 0.8261, 0.7719, 0.3114], ["O", 0.9744, 0.7395, 0.0372], ["O", 0.8031, 0.5715, 0.9191], ["O", 0.6815, 0.5638, 0.5853], ["O", 0.4663, 0.7172, 0.5733], ["O", 0.0076, 0.9607, 0.1809], ["O", 0.7464, 0.8147, 0.1533], ["Hf", 0.162, 0.2596, 0.7818], ["Sn", 0.1625, 0.7962, 0.6301], ["O", 0.3011, 0.8552, 0.7437], ["O", 0.5667, 0.8024, 0.8224], ["O", 0.0431, 0.8204, 0.7722], ["O", 0.8123, 0.198, 0.9142], ["O", 0.5136, 0.5563, 0.7604], ["O", 0.6899, 0.0038, 0.034], ["Sn", 0.3421, 0.1339, 0.278], ["O", 0.9763, 0.4579, 0.0722], ["O", 0.3405, 0.6679, 0.9091], ["Sn", 0.1405, 0.015, 0.0662], ["O", 0.8584, 0.9704, 0.6808], ["Sn", 0.1684, 0.0902, 0.5203], ["O", 0.4599, 0.2333, 0.3813], ["O", 0.1043, 0.4827, 0.2618], ["O", 0.6189, 0.5672, 0.0982], ["O", 0.2058, 0.178, 0.0792], ["O", 0.9352, 0.4233, 0.4773], ["Sn", 0.9372, 0.1006, 0.3029], ["Hf", 0.0036, 0.0054, 0.7864], ["Sn", 0.1421, 0.8663, 0.3156], ["Hf", 0.3882, 0.225, 0.0088], ["O", 0.8613, 0.1676, 0.4521], ["Hf", 0.1304, 0.3563, 0.119], ["O", 0.0348, 0.6383, 0.5944], ["O", 0.2757, 0.4317, 0.7548], ["O", 0.6474, 0.0151, 0.803], ["O", 0.0044, 0.1734, 0.7227], ["O", 0.4364, 0.3618, 0.5791], ["Hf", 0.4576, 0.3736, 0.7573], ["O", 0.415, 0.4294, 0.9562], ["Sn", 0.552, 0.9523, 0.94], ["O", 0.6395, 0.3783, 0.8155], ["O", 0.4003, 0.036, 0.9252]]}, "run_times": ["r²SCAN and HSE06 on the channel's crystal in our DFT code (8 atoms): 26 s on 16 vCPUs (Intel Xeon).", "melt, quench and vibrations of the glass with PET-MAD, 6 runs (105 atoms): 1,326 to 1,436 s each on 4 vCPUs (Intel Xeon).", "r²SCAN relaxation of the glass in our DFT code, 6 runs (105 atoms): 171 to 917 s each on 16 vCPUs (AMD EPYC, Intel Xeon).", "levels of the glass in our DFT code, once with HSE06 and twice with dielectric-dependent PBE0, 6 runs (105 atoms): 366 to 795 s each on 16 vCPUs (AMD EPYC, Intel Xeon).", "melt and quench of the insulator on the channel with PET-MAD, 10 runs (224 atoms): 489 to 1,281 s each on 16 vCPUs (AMD EPYC, Intel Xeon).", "r²SCAN relaxation of the stack in our DFT code, 10 runs (224 atoms): 305 to 777 s each on 16 vCPUs (AMD EPYC, Intel Xeon)."]}